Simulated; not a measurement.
{"subject": "A step of wet etching: the Si–Si bond of SiH(OSiH₃)(SiH₃)–SiH₃, attacked in water by NH₂O⁻, with 3 further water molecules", "context": "The cluster is a free molecule that stands for one site of silicon's native oxide, with no lattice to hold it. The etchant is met in alkalis with hydroxylamine. Clusters and etchants are crossed systematically, so this needn't be a workable etch, and one step's rate isn't a film's etch rate.", "cluster_smiles": "[SiH3]O[SiH:1]([SiH3])[SiH3:2]", "etchant_smiles": "[O-:3]N", "numbered_atoms": "1 is the centre, 2 leaves it, and 3 or an atom like it attacks. Protons on N, O, S and halogens are free to move, so the names are of the starting forms.", "total_charge": -1, "method": {"search": "A learned potential (OrbMol-v2), with a correction for the solvent that we fitted to DFT, searched at random for the complexes, intermediates and saddles, with protons passing directly or by way of the other molecules. It kept only paths on which the named etchant breaks the named bond, though a water may bind the centre too, and which leave the cluster's other bonds whole. So an attack by another of the molecules, on another bond or on a capping group may be faster. Most of that search ran on a quicker network that we taught to copy the potential, which then refined the lowest. All structures are closed shells, so no path by way of radicals, or of the solid's own electrons and holes, was searched.", "structures_and_vibrations": "B3LYP-D4 in PySCF, in a C-PCM continuum of water with SMD's radii (but at least 2 Å for metals), then converged the lowest candidates, followed each saddle downhill to both its ends by relaxations in short steps, and gave the vibrations, by differences of its forces. Its basis is def2-SVP on H to F, and def2-TZVP on heavier atoms without the main groups' f functions, with diffuse functions on N, chalcogens and halogens. Every structure, vibration and energy here is from DFT or beyond. ", "energies": "Final energies are single points by PySCF, in the def2-TZVPD basis with density fitting, in SMD's continuum of water at 25 °C, with SMD18's radii for Br and I and at least 2 Å for each metal. Elements past Kr have def2's scalar-relativistic core potentials, and there is no other relativity, no spin–orbit coupling and no counterpoise correction. The second continuum is C-PCM, with 1.2 times the van der Waals radii (1.32 Å for H, and at least 2.4 Å for metals) and no surface tensions. The values in a vacuum are on the same structures. There most ions with two or more negative charges don't bind their last electrons, which only the basis holds in. CCSD(T) is a composite estimate of its basis limit in a vacuum, with ωB97M-V's solvation energy added: Hartree–Fock in quadruple zeta, MP2's correlation extrapolated from triple and quadruple zeta (both by PySCF), and Psi4's DLPNO-CCSD(T) less its local MP2 in triple zeta, with its normal cut-offs, but for a tight one on pairs and looser ones on triples. The bases are jun-cc-pV(n+d)Z for H, B to F and Al to Cl, cc-pwCVnZ for the d block, and aug-cc-pwCVnZ less its highest diffuse shell for the heavier p block, with core potentials from Cu on. The d block's outer cores and the heavier p block's d shells are correlated, and other cores are frozen. On 14 small reactions of ours, the local approximation was 0.014 eV (0.6% of their mean size) from canonical CCSD(T) on average, and at most 0.04 eV (3%), and bound every complex a little too weakly.", "charges_and_bond_orders": "Charges, Wiberg's bond orders (both in intrinsic atomic orbitals) and frontier levels are ωB97M-V's in SMD. Atoms are numbered by their lines in that point's own structure, and angles are in degrees.", "free_energies": "A free energy adds to each method's energy the zero-point and thermal terms of a rigid rotor and harmonic oscillator, with Grimme's free-rotor entropy for soft modes, at 1 mol/L. Each state is the lowest arrangement that was found for it, with no symmetry number or entropy of conformers, so values are for one bond. Changes of conformer and of hydrogen bonds, the moves of protons away from an intermediate's centre or within the reactants' and products' complexes, and a metal's uptake of water are all taken to be fast.", "barriers_and_rates": "The barrier is the largest rise in free energy along the path, from the separate reactants, their complex, or any intermediate that is reached before that rise's top. B3LYP-D4, with estimated thermal terms, judges which minima off the path are so reached. But where such a minimum seemed deep enough to raise the barrier, and its way in lay within about 30 kJ/mol of that top, ωB97M-V at 25 °C settles it for all methods. Every method's barrier is along the path that is lowest by ωB97M-V, which needn't be its own lowest. Rates are Eyring's, with no tunnelling or recrossing. The continuum is that of pure water at 25 °C at every temperature, which is a rough stand-in for a hot or concentrated bath, and its own entropy is counted in the energy. Bringing molecules together costs a gas's entropy here, so a barrier from the separate reactants probably grows too fast with temperature, by roughly 15 kJ/mol in 100 K, and these rates give no reliable activation energy."}, "known_errors": "These calculations missed their check against measurements, in every method. On 31 measured rates of molecules in water, ωB97M-V's barriers are 13 kJ/mol (17%) off on average, which is over a hundredfold in rate. It orders 49 of 53 clearly different pairs of molecules' rates rightly, but its differences are about as far off as the measured ones are large. Against 19 etch rates of Si, Ge and their compounds, each taken as one site's barrier, it's 27 kJ/mol (30%) off, and orders only 16 of 21 clear pairs rightly, so it doesn't predict selectivities. Its 22 activation energies are 30 kJ/mol (51%) too low on average. No molecule tested an oxidation, fluoride's attack on Si, or any bond of Si or Ge but Si–O, and nothing tested HfO₂, ZrO₂, a low-k film or any III–V compound but AlN. For Si–Si and Si–H bonds, ωB97M-V's barriers are 4 kJ/mol (5%) off on average against five etch rates of silicon, in baths with no oxidant. In our own tests, three new searches in place of the one, with an earlier and less thorough way of following them up, moved 102 barriers by 4 kJ/mol (6%) on average, 13 of them by over 10, and by at most 26. Converging and vibrating the structures again in a triple-zeta basis on every atom moved 21 smaller cases' barriers by 1.2 kJ/mol (1.4%) on average, and by at most 4. The forces leave out the grid's response. Adding it, on a finer grid, moved 34 structures' free energies by 0.3 kJ/mol on average (0.4% of a typical barrier), and by at most 3.", "separate_reactants": {"about": "The zero of every level is the cluster alone at 1 mol/L, and the etchant together with its waters at 1 mol/L, each in the continuum. The etchant's waters are arranged as in a further search, for forms with fewer hydrogen bonds, whose softer vibrations lower the free energy. ", "cluster": {"centre": "Si3", "centre's_charge": 0.69, "centre's_neighbours": [{"atoms": "Si3–Si5", "group": "SiH₃, which leaves", "length_ang": 2.353, "bond_order": 0.96, "charge": 0.36}, {"atoms": "Si3–O2", "group": "O(Si)", "length_ang": 1.66, "bond_order": 0.72, "charge": -1.01, "hydrogen_bonds_accepted": 0, "angle_from_the_leaving_atom": 110}, {"atoms": "Si3–Si4", "group": "SiH₃", "length_ang": 2.354, "bond_order": 0.96, "charge": 0.35, "angle_from_the_leaving_atom": 111}, {"atoms": "Si3–H9", "group": "H", "length_ang": 1.487, "bond_order": 0.92, "charge": -0.14, "angle_from_the_leaving_atom": 110}], "highest_filled_eV": -9.36, "lowest_empty_eV": 0.817}, "etchant_with_its_waters": {"molecules": "H₂NO⁻ + 3 H₂O", "highest_filled_eV": -8.154, "imaginary_modes_counted_as_real_per_cm": ["20i"]}}, "mechanism": "associative: the centre takes a new group, and the bond breaks afterwards", "lowest_path_found": [{"point": "saddle 1", "what": "Between the two ends of its descents, Si3–O6 forms and H26 moves from O6 to O9.", "unstable_mode_per_cm": "452i", "that_mode_mostly_changes": ["O9–H26", "O6–H26"], "free_energy_at_25_C_kJ_per_mol": {"ωB97M-V": 22.2, "PBE0-D3(BJ)": 23.6, "r²SCAN-D4": 19.7, "LC-ωPBE-D3(BJ)": 25.2, "ωB97M-V in C-PCM": 23.6}, "energy_without_thermal_terms_by_ωB97M-V_kJ_per_mol": -39.7, "centre": "Si3", "centre's_charge": 0.67, "centre's_neighbours": [{"atoms": "Si3–Si5", "group": "SiH₃, which leaves", "length_ang": 2.345, "bond_order": 0.96, "charge": 0.35}, {"atoms": "Si3–O2", "group": "O(Si)", "length_ang": 1.695, "bond_order": 0.64, "charge": -1.02, "hydrogen_bonds_accepted": 0, "angle_from_the_leaving_atom": 106}, {"atoms": "Si3–Si4", "group": "SiH₃", "length_ang": 2.34, "bond_order": 0.96, "charge": 0.36, "angle_from_the_leaving_atom": 115}, {"atoms": "Si3–O6", "group": "OH(N)", "length_ang": 2.564, "bond_order": 0.12, "charge": -0.59, "hydrogen_bonds_accepted": 0, "angle_from_the_leaving_atom": 78}, {"atoms": "Si3–H14", "group": "H", "length_ang": 1.481, "bond_order": 0.92, "charge": -0.14, "angle_from_the_leaving_atom": 113}], "other_changing_bonds": [{"atoms": "O6–H26", "length_ang": 1.159, "bond_order": 0.47}, {"atoms": "O9–H26", "length_ang": 1.269, "bond_order": 0.39}]}, {"point": "intermediate 1", "what": "an adduct", "molecules": "Si₄H₁₂NO₂⁻ + 3 H₂O", "free_energy_at_25_C_kJ_per_mol": {"ωB97M-V": -16.1, "PBE0-D3(BJ)": -8.1, "r²SCAN-D4": -11.1, "LC-ωPBE-D3(BJ)": -8.0, "ωB97M-V in C-PCM": -14.6}, "energy_without_thermal_terms_by_ωB97M-V_kJ_per_mol": -90.3, "centre": "Si3", "centre's_charge": 0.71, "centre's_neighbours": [{"atoms": "Si3–Si5", "group": "SiH₃, which leaves", "length_ang": 2.354, "bond_order": 0.94, "charge": 0.31}, {"atoms": "Si3–O2", "group": "O(Si)", "length_ang": 1.814, "bond_order": 0.48, "charge": -1.05, "hydrogen_bonds_accepted": 0, "angle_from_the_leaving_atom": 89}, {"atoms": "Si3–Si4", "group": "SiH₃", "length_ang": 2.354, "bond_order": 0.93, "charge": 0.33, "angle_from_the_leaving_atom": 119}, {"atoms": "Si3–O6", "group": "O(N)", "length_ang": 1.897, "bond_order": 0.43, "charge": -0.6, "hydrogen_bonds_accepted": 2, "angle_from_the_leaving_atom": 94}, {"atoms": "Si3–H14", "group": "H", "length_ang": 1.501, "bond_order": 0.87, "charge": -0.19, "angle_from_the_leaving_atom": 118}]}, {"point": "saddle 2", "what": "Between the two ends of its descents, Si3–Si5 breaks.", "unstable_mode_per_cm": "69i", "that_mode_mostly_changes": ["Si3–Si5"], "free_energy_at_25_C_kJ_per_mol": {"ωB97M-V": 32.5, "PBE0-D3(BJ)": 41.8, "r²SCAN-D4": 42.3, "LC-ωPBE-D3(BJ)": 53.5, "ωB97M-V in C-PCM": 31.4}, "energy_without_thermal_terms_by_ωB97M-V_kJ_per_mol": -44.8, "centre": "Si3", "centre's_charge": 1.11, "centre's_neighbours": [{"atoms": "Si3–Si5", "group": "SiH₃, which leaves", "length_ang": 3.157, "bond_order": 0.2, "charge": -0.18}, {"atoms": "Si3–O2", "group": "O(Si)", "length_ang": 1.665, "bond_order": 0.7, "charge": -0.99, "hydrogen_bonds_accepted": 1, "angle_from_the_leaving_atom": 85}, {"atoms": "Si3–Si4", "group": "SiH₃", "length_ang": 2.326, "bond_order": 0.95, "charge": 0.33, "angle_from_the_leaving_atom": 75}, {"atoms": "Si3–O6", "group": "O(N)", "length_ang": 1.7, "bond_order": 0.67, "charge": -0.61, "hydrogen_bonds_accepted": 1, "angle_from_the_leaving_atom": 73}, {"atoms": "Si3–H14", "group": "H", "length_ang": 1.494, "bond_order": 0.82, "charge": -0.21, "angle_from_the_leaving_atom": 172}]}, {"point": "intermediate 2", "what": "an intermediate with the bond broken and a new group on the centre", "molecules": "Si₃H₉NO₂ + SiH₃⁻ + 3 H₂O", "free_energy_at_25_C_kJ_per_mol": {"ωB97M-V": 11.1, "PBE0-D3(BJ)": 25.4, "r²SCAN-D4": 24.1, "LC-ωPBE-D3(BJ)": 32.4, "ωB97M-V in C-PCM": 7.9}, "energy_without_thermal_terms_by_ωB97M-V_kJ_per_mol": -60.7, "centre": "Si3", "centre's_charge": 1.16, "centre's_neighbours": [{"atoms": "Si3–Si5", "group": "SiH₃, which leaves", "length_ang": 3.357, "bond_order": 0.12, "charge": -0.27}, {"atoms": "Si3–O2", "group": "O(Si)", "length_ang": 1.644, "bond_order": 0.72, "charge": -1.01, "hydrogen_bonds_accepted": 0, "angle_from_the_leaving_atom": 87}, {"atoms": "Si3–Si4", "group": "SiH₃", "length_ang": 2.34, "bond_order": 0.94, "charge": 0.32, "angle_from_the_leaving_atom": 79}, {"atoms": "Si3–O6", "group": "O(N)", "length_ang": 1.693, "bond_order": 0.67, "charge": -0.65, "hydrogen_bonds_accepted": 0, "angle_from_the_leaving_atom": 160}, {"atoms": "Si3–H14", "group": "H", "length_ang": 1.479, "bond_order": 0.87, "charge": -0.17, "angle_from_the_leaving_atom": 62}]}, {"point": "saddle 3", "what": "Between the two ends of its descents, H28 moves from O10 to Si5.", "unstable_mode_per_cm": "1297i", "that_mode_mostly_changes": ["O10–H28", "Si5–H28"], "free_energy_at_25_C_kJ_per_mol": {"ωB97M-V": 39.2, "PBE0-D3(BJ)": 49.5, "r²SCAN-D4": 36.6, "LC-ωPBE-D3(BJ)": 58.1, "ωB97M-V in C-PCM": 33.6}, "energy_without_thermal_terms_by_ωB97M-V_kJ_per_mol": -19.3, "centre": "Si3", "centre's_charge": 1.22, "centre's_neighbours": [{"atoms": "Si3–Si5", "group": "SiH₃, which leaves", "length_ang": 4.357, "bond_order": 0, "charge": 0.04}, {"atoms": "Si3–O2", "group": "O(Si)", "length_ang": 1.634, "bond_order": 0.73, "charge": -1.0, "hydrogen_bonds_accepted": 0, "angle_from_the_leaving_atom": 46}, {"atoms": "Si3–Si4", "group": "SiH₃", "length_ang": 2.351, "bond_order": 0.93, "charge": 0.31, "angle_from_the_leaving_atom": 152}, {"atoms": "Si3–O6", "group": "O(N)", "length_ang": 1.669, "bond_order": 0.72, "charge": -0.65, "hydrogen_bonds_accepted": 0, "angle_from_the_leaving_atom": 76}, {"atoms": "Si3–H14", "group": "H", "length_ang": 1.48, "bond_order": 0.89, "charge": -0.17, "angle_from_the_leaving_atom": 89}], "other_changing_bonds": [{"atoms": "Si5–H28", "length_ang": 1.808, "bond_order": 0.61}, {"atoms": "O10–H28", "length_ang": 1.295, "bond_order": 0.35}]}, {"point": "the products' complex", "molecules": "Si₃H₁₀NO₃⁻ + SiH₄ + 2 H₂O", "free_energy_at_25_C_kJ_per_mol": {"ωB97M-V": -107.2, "PBE0-D3(BJ)": -75.6, "r²SCAN-D4": -92.5, "LC-ωPBE-D3(BJ)": -86.0, "ωB97M-V in C-PCM": -111.8}, "energy_without_thermal_terms_by_ωB97M-V_kJ_per_mol": -174.8, "centre": "Si3", "centre's_charge": 1.21, "centre's_neighbours": [{"atoms": "Si3–Si5", "group": "SiH₄, which leaves", "length_ang": 4.184, "bond_order": 0, "charge": 0.57}, {"atoms": "Si3–O2", "group": "O(Si)", "length_ang": 1.795, "bond_order": 0.51, "charge": -1.05, "hydrogen_bonds_accepted": 0}, {"atoms": "Si3–Si4", "group": "SiH₃", "length_ang": 2.359, "bond_order": 0.88, "charge": 0.28}, {"atoms": "Si3–O6", "group": "O(N)", "length_ang": 1.818, "bond_order": 0.51, "charge": -0.63, "hydrogen_bonds_accepted": 1}, {"atoms": "Si3–O8", "group": "OH", "length_ang": 1.708, "bond_order": 0.66, "charge": -0.87, "hydrogen_bonds_accepted": 1}, {"atoms": "Si3–H14", "group": "H", "length_ang": 1.5, "bond_order": 0.82, "charge": -0.24}]}], "barrier": {"at_25_C_kJ_per_mol": {"ωB97M-V": 55.3, "PBE0-D3(BJ)": 57.6, "r²SCAN-D4": 53.4, "LC-ωPBE-D3(BJ)": 66.1, "ωB97M-V in C-PCM": 48.2}, "range_over_the_methods_kJ_per_mol": 17.9, "that_range_as_percent_of_ωB97M-V's_barrier": 32, "by_ωB97M-V_it_runs": "from intermediate 1 to saddle 3", "its_parts_by_ωB97M-V_kJ_per_mol": {"energy_in_a_vacuum": 79.6, "the_continuum": -8.7, "zero_point_energy": -18.0, "thermal_enthalpy": -1.4, "minus_T_times_entropy": 3.8}, "the_same_rise_by_the_structures'_B3LYP-D4_kJ_per_mol": 42.7}, "rates": [{"celsius": 25, "barrier_by_ωB97M-V_kJ_per_mol": 55.3, "log10_of_the_rate_per_second_with_1_mol_per_L_of_etchant": {"ωB97M-V": 3.1, "PBE0-D3(BJ)": 2.7, "r²SCAN-D4": 3.4, "LC-ωPBE-D3(BJ)": 1.2, "ωB97M-V in C-PCM": 4.4}, "log10_of_the_dilute_rate_constant_from_the_separate_reactants_by_ωB97M-V_L_per_mol_s": 5.9}, {"celsius": 80, "barrier_by_ωB97M-V_kJ_per_mol": 56.0, "log10_of_the_rate_per_second_with_1_mol_per_L_of_etchant": {"ωB97M-V": 4.6, "PBE0-D3(BJ)": 3.9, "r²SCAN-D4": 4.9, "LC-ωPBE-D3(BJ)": 2.6, "ωB97M-V in C-PCM": 5.6}}], "no_reactants'_complex": "By ωB97M-V at 25 °C, the lowest that was found lies above both the separate reactants and a saddle or held point that leads on from it, so it's left out, and the path starts from the separate reactants.", "other_minima": [{"point": "intermediate 3", "what": "an adduct", "molecules": "Si₄H₁₁O₂⁻ + H₃NO + 2 H₂O", "free_energy_at_25_C_kJ_per_mol": {"ωB97M-V": 10.0, "PBE0-D3(BJ)": 16.8, "r²SCAN-D4": 17.3, "LC-ωPBE-D3(BJ)": 16.5, "ωB97M-V in C-PCM": 4.7}, "energy_without_thermal_terms_by_ωB97M-V_kJ_per_mol": -71.3, "centre": "Si3", "centre's_charge": 0.74, "centre's_neighbours": [{"atoms": "Si3–Si5", "group": "SiH₃, which leaves", "length_ang": 2.359, "bond_order": 0.94, "charge": 0.31}, {"atoms": "Si3–O2", "group": "O(Si)", "length_ang": 1.833, "bond_order": 0.47, "charge": -1.06, "hydrogen_bonds_accepted": 0, "angle_from_the_leaving_atom": 95}, {"atoms": "Si3–Si4", "group": "SiH₃", "length_ang": 2.355, "bond_order": 0.94, "charge": 0.32, "angle_from_the_leaving_atom": 119}, {"atoms": "Si3–O8", "group": "OH", "length_ang": 1.9, "bond_order": 0.43, "charge": -0.87, "hydrogen_bonds_accepted": 2, "angle_from_the_leaving_atom": 88}, {"atoms": "Si3–H14", "group": "H", "length_ang": 1.49, "bond_order": 0.89, "charge": -0.18, "angle_from_the_leaving_atom": 119}]}], "net_reaction": {"about": "That bond's reaction with the neutral reagent, between separate molecules in the continuum with no explicit water, each at 1 mol/L but for water, which is pure. Against eight measured equilibria, ωB97M-V's net reactions are 28 kJ/mol (109%) too favourable for the four in which HF replaces a borate's OH, and 6 (47%) off on average for the rest.", "smiles": "NO + [SiH3]O[SiH]([SiH3])[SiH3] >> NO[SiH]([SiH3])O[SiH3] + [SiH4]", "free_energy_at_25_C_kJ_per_mol": {"ωB97M-V": -101.6, "PBE0-D3(BJ)": -77.2, "r²SCAN-D4": -93.6, "LC-ωPBE-D3(BJ)": -85.0, "CCSD(T)": -96.5, "ωB97M-V in C-PCM": -102.5}, "energy_without_thermal_terms_by_ωB97M-V_kJ_per_mol": -101.9}, "other_saddles_or_held_points": {"about": "These are the structures' own B3LYP-D4 energies, with no thermal terms, above the separate reactants. None is on the paths above.", "list": [{"between": ["the reactants' complex", "intermediate 3"], "is_a_saddle": true, "energy_kJ_per_mol": -28.4, "changing_bonds_ang": ["Si–O 2.54", "O–H 1.14", "O–H 1.30"]}, {"between": ["the products' complex", "an intermediate with the bond broken and a new group on the centre"], "is_a_saddle": true, "energy_kJ_per_mol": -18.4, "changing_bonds_ang": ["Si–H 1.89", "N–H 1.31"]}, {"between": ["an intermediate with the bond broken and a new group on the centre", "an adduct"], "is_a_saddle": true, "energy_kJ_per_mol": -11.4, "changing_bonds_ang": ["Si–Si 2.64"]}, {"between": ["intermediate 3", "an adduct"], "is_a_saddle": true, "energy_kJ_per_mol": -8.5, "changing_bonds_ang": ["Si–O 2.86"]}, {"between": ["intermediate 1", "an adduct"], "is_a_saddle": true, "energy_kJ_per_mol": -1.4, "changing_bonds_ang": ["Si–O 1.91", "N–H 1.28", "O–H 1.21"]}]}, "starts_in_the_search": 8460, "series": ["SiH–SiH₃, with SiH₃ or OSiH₃ on the centre, in which what changes is the number of OSiH₃ groups on the centre", "SiH(OSiH₃)(SiH₃)–SiH₃ with each etchant"], "structures_ang": {"the separate cluster": ["Si -1.988 0.115 1.607", "O -0.361 0.259 1.408", "Si 0.910 0.146 0.347", "Si 0.977 -1.999 -0.621", "Si 0.717 1.803 -1.314", "H -2.421 -1.257 1.243", "H -2.692 1.095 0.742", "H -2.300 0.384 3.029", "H 2.152 0.371 1.133", "H 2.162 -2.101 -1.514", "H 1.068 -3.056 0.421", "H -0.248 -2.240 -1.430", "H 0.690 3.165 -0.717", "H -0.537 1.604 -2.089", "H 1.871 1.711 -2.247"], "saddle 1": ["Si 1.599 4.077 0.966", "O 0.395 3.131 0.383", "Si -0.132 1.520 0.427", "Si -0.613 1.032 2.664", "Si 1.589 0.241 -0.520", "O -1.167 -0.826 0.409", "N -0.658 -2.084 0.847", "O -0.492 -2.449 -3.436", "O -2.041 -1.115 -1.837", "O 0.276 -3.851 -1.114", "H 1.023 5.169 1.790", "H 2.531 3.280 1.806", "H 2.358 4.674 -0.161", "H -1.346 1.569 -0.420", "H 0.020 -0.238 3.109", "H -2.078 0.931 2.903", "H -0.097 2.107 3.564", "H 1.993 -0.884 0.363", "H 2.804 1.082 -0.733", "H 1.203 -0.321 -1.841", "H 0.180 -1.880 1.401", "H -1.336 -2.455 1.523", "H -1.070 -2.971 -4.012", "H -1.122 -1.899 -2.853", "H -2.209 -0.218 -2.158", "H -1.569 -0.972 -0.668", "H 0.050 -3.429 -1.972", "H -0.091 -3.224 -0.430"], "intermediate 1": ["Si -4.054 -0.466 0.767", "O -2.512 -0.951 0.939", "Si -0.966 -0.292 0.256", "Si -0.122 -0.248 2.453", "Si -0.730 -2.250 -1.030", "O 0.674 0.449 -0.342", "N 0.726 0.875 -1.699", "O 2.892 -1.059 0.027", "O 2.122 2.517 0.765", "O 3.085 2.284 -1.956", "H -4.502 -0.508 -0.655", "H -4.258 0.932 1.245", "H -4.947 -1.357 1.555", "H -1.653 0.880 -0.382", "H 1.296 0.172 2.638", "H -0.949 0.666 3.296", "H -0.248 -1.602 3.069", "H -0.542 -3.419 -0.121", "H 0.420 -2.273 -1.984", "H -1.955 -2.545 -1.832", "H 0.616 0.042 -2.292", "H -0.110 1.450 -1.866", "H 3.418 -0.591 0.692", "H 2.083 -0.497 -0.087", "H 1.534 1.768 0.504", "H 2.641 2.652 -0.052", "H 2.241 1.739 -1.938", "H 3.802 1.633 -1.972"], "saddle 2": ["Si 0.298 -0.092 2.846", "O 0.482 0.684 1.391", "Si 0.730 0.242 -0.194", "Si 2.473 -1.250 -0.577", "Si -0.398 -2.573 0.682", "O -0.682 -0.038 -1.099", "N -1.261 1.098 -1.780", "O -1.175 3.719 -0.793", "O 0.248 3.541 1.591", "O -0.960 -2.161 -2.884", "H 1.384 -1.064 3.103", "H -1.027 -0.736 2.978", "H 0.393 0.995 3.854", "H 1.130 1.564 -0.762", "H 3.688 -0.598 -1.171", "H 2.905 -1.869 0.703", "H 2.068 -2.316 -1.528", "H -0.092 -3.524 1.833", "H -0.357 -3.594 -0.450", "H -1.909 -2.502 0.847", "H -0.908 1.049 -2.743", "H -2.255 0.856 -1.838", "H -1.183 2.775 -1.115", "H -2.107 3.945 -0.658", "H 0.400 2.576 1.600", "H -0.269 3.675 0.764", "H -0.837 -1.439 -2.230", "H -0.776 -2.963 -2.369"], "intermediate 2": ["Si 0.061 -1.658 1.953", "O -0.524 -0.490 0.954", "Si -0.665 1.135 0.760", "Si -0.038 1.892 -1.364", "Si 2.670 1.272 1.109", "O -2.307 1.487 0.977", "N -3.167 0.843 0.019", "O -0.074 -2.395 -1.845", "O -2.375 -0.845 -2.170", "O 2.287 -1.164 -1.188", "H 0.184 -1.130 3.335", "H 1.381 -2.138 1.491", "H -0.901 -2.787 1.939", "H -0.114 1.886 1.909", "H 0.841 3.082 -1.222", "H -1.244 2.341 -2.124", "H 0.645 0.867 -2.185", "H 2.567 2.781 1.295", "H 4.193 1.192 1.000", "H 2.565 0.881 2.580", "H -3.736 1.599 -0.374", "H -3.808 0.276 0.583", "H -0.183 -3.137 -1.233", "H 0.764 -1.950 -1.564", "H -1.559 -1.350 -1.962", "H -2.561 -0.283 -1.381", "H 2.864 -1.806 -0.746", "H 2.231 -0.403 -0.544"], "saddle 3": ["Si -0.474 -1.260 2.268", "O -0.329 0.176 1.478", "Si -1.011 1.540 0.893", "Si -3.347 1.288 0.820", "Si 3.041 -0.060 0.882", "O -0.426 1.909 -0.627", "N -0.938 1.058 -1.678", "O 1.541 0.157 -3.121", "O -1.152 -1.786 -1.193", "O 1.581 -1.745 -1.273", "H -0.029 -1.080 3.671", "H 0.359 -2.288 1.614", "H -1.898 -1.680 2.264", "H -0.535 2.696 1.685", "H -3.953 2.377 0.008", "H -3.906 1.360 2.197", "H -3.726 -0.021 0.230", "H 2.742 1.421 0.837", "H 4.557 -0.052 0.894", "H 2.741 -0.386 2.328", "H -0.109 0.853 -2.257", "H -1.539 1.670 -2.240", "H 1.607 -0.593 -2.454", "H 2.287 0.739 -2.911", "H -0.164 -1.879 -1.200", "H -1.273 -0.817 -1.307", "H 2.138 -2.520 -1.447", "H 2.216 -1.079 -0.363"], "the products' complex": ["Si 1.157 1.149 -3.012", "O 0.770 1.259 -1.438", "Si -0.412 0.403 -0.392", "Si -1.581 2.442 -0.193", "Si 2.430 -2.636 -0.828", "O -1.647 -0.394 0.678", "N -1.520 -1.810 0.872", "O 0.813 0.008 0.730", "O -2.419 0.490 3.062", "O 0.374 0.805 3.358", "H 0.112 1.753 -3.888", "H 2.431 1.875 -3.261", "H 1.336 -0.263 -3.454", "H -0.688 -0.625 -1.448", "H -2.012 2.914 -1.544", "H -2.805 2.470 0.660", "H -0.680 3.510 0.336", "H 1.083 -2.697 -1.439", "H 3.034 -1.304 -1.068", "H 3.292 -3.678 -1.444", "H -1.555 -2.229 -0.065", "H -0.563 -1.973 1.202", "H 1.684 0.300 0.426", "H -2.180 0.158 2.148", "H 0.577 0.520 2.438", "H -2.764 -0.284 3.529", "H 2.333 -2.890 0.630", "H -0.603 0.728 3.403"], "intermediate 3": ["Si 1.712 2.697 2.743", "O 2.128 1.427 1.825", "Si 1.333 0.006 0.983", "Si 0.405 1.494 -0.589", "Si 0.038 -0.658 2.839", "O -2.802 -0.879 -2.878", "N -1.657 -0.841 -3.731", "O 0.578 -1.452 0.026", "O 0.889 -1.564 -2.692", "O -2.013 -1.729 -0.439", "H 0.249 2.738 3.030", "H 2.418 2.665 4.056", "H 2.070 3.983 2.081", "H 2.681 -0.600 0.788", "H 1.455 1.983 -1.533", "H -0.104 2.714 0.107", "H -0.715 0.987 -1.427", "H 0.347 0.031 4.127", "H 0.176 -2.124 3.098", "H -1.417 -0.433 2.583", "H -1.600 0.122 -4.078", "H -1.898 -1.416 -4.544", "H 0.907 -2.307 0.343", "H -0.012 -1.322 -3.027", "H 0.807 -1.519 -1.707", "H -2.462 -1.177 -1.993", "H -1.037 -1.605 -0.237", "H -2.476 -1.220 0.244"]}, "run_times": ["search by a learned potential (OrbMol-v2) plus a model of solvation (28 atoms): 697 s on 32 vCPUs (Intel Xeon).", "convergence of saddles, with the descents to their ends, by B3LYP-D4 in C-PCM water, in PySCF, 10 runs (28 atoms): 376 to 1,284 s each on 8 vCPUs (AMD EPYC, Intel Xeon).", "relaxation of the lowest candidates by B3LYP-D4 in C-PCM water, in PySCF, 6 runs (28 atoms): 54 to 1,024 s each on 8 vCPUs (AMD EPYC, Intel Xeon).", "vibrations by B3LYP-D4 in C-PCM water, in PySCF, 8 runs (28 atoms): 511 to 967 s each on 32 vCPUs (AMD EPYC, Intel Xeon).", "def2-TZVPD single points in PySCF, in four functionals in SMD water, and in ωB97M-V also in C-PCM and a vacuum, 16 runs (5 to 28 atoms): 28 to 1,331 s each on 4 vCPUs (AMD EPYC).", "search by a learned potential (OrbMol-v2) plus a model of solvation, 3 runs (13 to 15 atoms): 149 to 217 s each on 16 vCPUs (AMD EPYC).", "relaxation of the lowest candidates by B3LYP-D4 in C-PCM water, in PySCF, 5 runs (5 to 15 atoms): 15 to 197 s each on 4 vCPUs (AMD EPYC).", "vibrations by B3LYP-D4 in C-PCM water, in PySCF, 2 runs (15 atoms): 179 to 189 s each on 16 vCPUs (AMD EPYC, Intel Xeon).", "vibrations by B3LYP-D4 in C-PCM water, in PySCF, 3 runs (5 to 13 atoms): 13 to 181 s each on 4 vCPUs (AMD EPYC).", "search by a learned potential (OrbMol-v2) plus a model of solvation, 2 runs (5 atoms): 16 to 72 s each on 4 vCPUs (AMD EPYC)."]}